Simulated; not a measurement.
{"material": "amorphous B₀.₉Sc₀.₁O₁.₅ on GaN", "family": "amorphous insulators on GaN and silicon carbide", "design": {"channel": "GaN", "host": "B", "guest": "Sc", "share": 0.1, "nitrogen": 0}, "what": "band alignment of amorphous B₀.₉Sc₀.₁O₁.₅ on GaN(0001)", "method": "The line-up is the mean of 10 stacks in r²SCAN, and the insulator's edges are the median of 6 vibrating cells in dielectric-dependent PBE0. All were quenched with the learned potential PET-MAD. The channel's edges are HSE06's, with spin–orbit coupling. The code is our DFT code, but for the channel's lattice and spin–orbit shift and the permittivity, which are VASP's. The interfaces are abrupt, with no interlayer. A stack has a gap if r²SCAN gives it over 0.3 eV at its one k-point. The others are averaged in, and the barriers are unsound if they are the majority. The optical permittivity is from r²SCAN in VASP.", "check_against_measurements": {"summary": "Barriers for holes were compared with 18 photoemission values from three groups, mostly of simple oxides on GaN. A change of insulator within one group's values was 0.63 eV off, against 1.03 eV for predicting no change, but among the metal oxides alone it was hardly better than predicting no change. Barriers for electrons failed the same check (1.6 eV off, no better than no change), and oxynitrides, the interface's own dipole and the other properties are unchecked.", "properties": {"barrier for holes": {"bar": "missed, with an error in a change of 0.63 eV, where 0.5 was allowed and predicting no change gives 1.03", "least_change_taken_as_resolved": "0.65 eV"}}, "failed": {"barrier for electrons": "an error in a change of 1.63 eV, against a bar of 0.50 and 1.60 for predicting no change"}}, "known_limit": "Against 12 measured cases on GaN and SiC, ten of this method's conduction edges were within about 0.8 eV, as often high as low. MgO's was about 3 eV too low, and that of an oxide of Al and Ti 1.5 eV too high. So a change in the barrier for electrons between insulators was no better than predicting none.", "caveats": ["By our own rule, a cell is partly crystallised if its cations' strongest Bragg peak is over half a perfect crystal's. Glassy ones have 0.15 to 0.4 of it, and some lie between.", "The hybrid's gaps of these glasses can miss those of real films by about 2 eV either way. Silica's is 9.9 eV against a measured 8.9 (Afanas'ev and Stesmans, 2000), and MgO's barriers on GaN are 2.3 eV for holes and 0.1 for electrons, against a measured 1.2 and 2.8 (Supardan and colleagues, 2019)."], "percent_of_stacks_with_a_gap": 90.0, "channel_gap_ev": 3.154, "values": {"electron_barrier_ev": 4.536, "hole_barrier_ev": 2.21, "insulator_gap_ev": 9.9, "density_g_cm3": 1.759, "optical_permittivity": 2.091}, "standard_errors_of_sampling": {"electron_barrier_ev": 0.232, "hole_barrier_ev": 0.235, "insulator_gap_ev": 0.162, "density_g_cm3": 0.029, "optical_permittivity": 0.036}, "partly_crystallised_but_counted_with_the_rest": {"stacks": "0 of 10", "cells_of_the_glass": "0 of 6"}, "definitions": "The barrier for holes is the channel's valence edge less the insulator's, and that for electrons is the insulator's conduction edge less the channel's. By our own rule, the glass's valence edge passes over one filled level for every 20 anions, which in oxides usually puts it 0.2 to 0.7 eV under the highest, and with nitrogen can put it further. Its conduction edge passes over up to as many empty levels that are spread over fewer than ten atoms.", "run_times": ["r²SCAN and HSE06 on the channel's crystal in our DFT code (4 atoms): 11 s on 16 vCPUs (Intel Xeon).", "melt, quench and vibrations of the glass with PET-MAD, 6 runs (125 atoms): 2,809 to 3,180 s each on 4 vCPUs (AMD EPYC).", "r²SCAN relaxation of the glass in our DFT code, 6 runs (125 atoms): 286 to 665 s each on 16 vCPUs (AMD EPYC, Intel Xeon).", "levels of the glass in our DFT code, once with HSE06 and twice with dielectric-dependent PBE0, 6 runs (125 atoms): 244 to 574 s each on 16 vCPUs (AMD EPYC, Intel Xeon).", "melt and quench of the insulator on the channel with PET-MAD, 10 runs (312 atoms): 1,058 to 1,781 s each on 16 vCPUs (AMD EPYC).", "r²SCAN relaxation of the stack in our DFT code, 10 runs (402 atoms): 544 to 1,345 s each on 16 vCPUs (Intel Xeon)."]}